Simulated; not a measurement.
{"formula": "Sc2Zr3Sb3", "space_group": "P6_3/mcm", "property": "magnetic ground state among collinear orders", "method": {"name": "r²SCAN", "program": "dft", "known_error": "On metals with no moment on V to Ni or in an f shell in our tests, it told rightly whether a magnet has a net moment or is an antiferromagnet in 4 of 7, gave moments to 7 of 18 that have no magnetic order, and made weak magnets' moments several times too large. Its competing phases and elements may have used any of our builds. Put on one zero, their energies agreed within 0.13 meV per atom in nine of ten, but about one magnetic run in fifty ended in another state."}, "notes": ["The moments are spins alone, and a site's is that within a sphere whose radius is about 0.4 of its atom's shortest bond.", "The values with spin–orbit coupling rest on a further run, with no atom moved and the spins started along c. All the others leave it out.", "r²SCAN can give a metal moments that are too large, or that the real one lacks, and can choose the wrong order."], "caution": "Some of these results are doubtful; see the notes after them.", "structure": {"cell": {"a": 8.449, "c": 5.776}, "sites": [["Sc", "4d", "1/3", "2/3", 0], ["Zr", "6g", 0.2461, 0, 0.25], ["Sb", "6g", 0.6087, 0, 0.25]], "relaxed_in": "r²SCAN", "starting_structure": "a calculated one from the Alexandria database"}, "values": {"magnetic_order": "antiferromagnetic", "kind_of_order_is_decided_in_this_method": false, "net_moment_μB_per_formula_unit": 0.0, "site_moments_μB": {"Sc": [0.33, -0.33]}, "with_spin_orbit": {"sizes_of_spin_moments_μB": {"Sc": 0.34}}, "without_it_on_the_same_k_points": {"sizes_of_spin_moments_μB": {"Sc": 0.34}}, "list_of_orders": [{"order": "the ground state's order (spins opposed in none of the Sc–Sc pairs at 2.89 Å and all at 4.88 Å)", "energy_meV_per_magnetic_atom": -3.4}, {"order": "spins opposed in none of the Sc–Sc pairs at 2.89 Å and 2/3 at 4.88 Å", "energy_meV_per_magnetic_atom": -2.9}, {"order": "spins opposed in none of the Sc–Sc pairs at 2.89 Å and 1/3 at 4.88 Å", "energy_meV_per_magnetic_atom": -1.5}, {"order": "parallel spins", "energy_meV_per_magnetic_atom": 0}]}, "ground_state": {"method": "r²SCAN", "program": "dft", "energy_above_hull_meV_per_atom": 77}, "notes_on_the_results": {"notes": ["By their coarse meshes of k-points, the list's energies can be several meV off.", "The magnetic order is undecided, since the lowest states are too close to rank with confidence. One of them has a net moment of 1.3 μB per formula unit, and the values are for another. Spins are parallel out to 2.89 Å, and opposed in all of the Sc–Sc pairs at 4.88 Å and in all at 5.67 Å. The spins form alternating (100) layers, 2.4 to 4.9 Å apart.", "This is the lowest state found from 14 collinear starts. The list's distances and energies, per Sc, are from rougher runs with fewer k-points, on the structure relaxed from parallel spins. With the full k-points, and relaxed only where that promised a gain, this state lies 1.9 meV per Sc below parallel spins. Relaxing this order promised next to no gain, so its structure is the one to which the parallel start relaxed. The list leaves out further states, from +15.4 up."]}}